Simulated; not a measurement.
{"formula": "LaAg4Al8", "space_group": "I4/mmm", "property": "relaxed structure and formation energy", "method": {"name": "r²SCAN", "program": "dft", "known_error": "On alloys and other crystals with few anions or none in our tests, it missed measured formation enthalpies by 0.05 eV per atom and volumes by 1.5% on average. Its competing phases and elements may have used any of our builds. Put on one zero, their energies agreed within 0.13 meV per atom in nine of ten, but about one magnetic run in fifty ended in another state."}, "notes": ["A learned potential took the relaxation's first steps, and DFT finished it. No distortion of lower symmetry was looked for, except any that an order of spins or orbitals brings, so the crystal may be unstable against one.", "The hull is built from a list of measured and predicted phases of these elements, in the same method. Most of those were relaxed by a learned potential and then loosely by DFT, which in a few left the potential's cell as it was.", "In our tests the cohesive energies of 22 transition metals missed by 0.4 eV per atom on average, and a compound carries its elements' errors in proportion.", "The states at the Fermi level are averaged over about 0.1 eV.", "A label such as Al1 counts that element's sites, in the structure's order.", "The formation energy is relative to double hcp La, fcc Ag and fcc Al.", "Our list of phases has no other structure of this formula, so none was compared."], "structure": {"cell": {"a": 9.188, "c": 5.499}, "sites": [["La", "2a", 0, 0, 0], ["Ag", "8f", 0.25, 0.25, 0.25], ["Al", "8i", 0.3552, 0, 0], ["Al", "8j", 0.2797, 0.5, 0]], "relaxed_in": "r²SCAN", "before_relaxation": {"source": "a guess, made by putting other elements into another crystal's structure, and relaxing or resizing it with learned potentials", "space_group": "I4/mmm", "cell": {"a": 9.205, "c": 5.505}, "sites": [["La", "2a", 0, 0, 0], ["Ag", "8f", 0.25, 0.25, 0.25], ["Al", "8i", 0.355, 0, 0], ["Al", "8j", 0.2802, 0.5, 0]]}}, "values": {"formation_energy_eV_per_atom": -0.189, "energy_above_hull_meV_per_atom": 15, "cohesive_energy_eV_per_atom": 3.59, "band_gap_eV": 0.0, "states_at_fermi_level_per_eV_per_atom": 0.31, "unenhanced_sommerfeld_coefficient_mJ_per_K2_per_mol_of_atoms": 0.73, "density_g_per_cm3": 5.63, "volume_Å3_per_atom": 17.85, "magnetic_order": "none", "dimensions_of_bonding": 3, "is_polar": false, "nearest_neighbours_Å": {"Al–Al": 2.66, "Ag–Al": 2.69, "La–Al": 3.26}, "neighbours": {"La": "12 Al (4 at 3.26 and 8 at 3.41 Å) and 8 Ag at 3.53 Å", "Ag": "8 Al (4 at 2.69 and 4 at 2.85 Å), 2 Ag at 2.75 Å and 2 La at 3.53 Å [icosahedron]", "Al1": "5 Al (1 at 2.66, 2 at 2.89 and 2 at 3.02 Å), 4 Ag at 2.85 Å and 1 La at 3.26 Å", "Al2": "4 Ag at 2.69 Å, 6 Al (2 at 2.86, 2 at 2.89 and 2 at 3.02 Å) and 2 La at 3.41 Å [distorted icosahedron]"}, "lowest_mixture_of_other_formulas": [{"formula": "LaAg2Al3", "space_group": "P6/mmm", "share_of_atoms": 0.462, "formation_energy_eV_per_atom": -0.414, "structure_is_from": "Alexandria"}, {"formula": "AgAl", "space_group": "Pmmn", "share_of_atoms": 0.308, "formation_energy_eV_per_atom": -0.043, "structure_is_from": "Alexandria"}, {"formula": "Al", "share_of_atoms": 0.231}], "energy_above_that_mixture_meV_per_atom": 15}, "notes_on_the_results": {"notes": ["The relaxed crystal is itself among the listed phases, one built by analogy with a form of LuCu₄Al₈.", "No lower state came from starting with parallel spins."]}, "run_times": {"relaxation_and_ground_state": ["The learned potential PET-MAD, first guess at the structure, which DFT may not use (13 atoms): 10 s on 4 vCPUs (Intel Xeon).", "r²SCAN single point, 5 runs (13 atoms): from 12 s (45 k-points, spin-polarised) to 16 s (384 k-points) on 4 vCPUs (AMD EPYC), summing to 68 s.", "r²SCAN relaxation (13 atoms, 160 k-points, 5 steps): 9 s on 16 vCPUs (AMD EPYC).", "r²SCAN single point with band energies (13 atoms, 180 k-points, bands at 94 k-points): 8 s on 16 vCPUs (AMD EPYC).", "Together these used 9.7 vCPU-minutes."]}}